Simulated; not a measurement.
{"formula": "Bi2FeCrO6", "space_group": "R3", "property": "effective masses", "method": {"name": "r²SCAN+U without spin–orbit coupling or phonons, as the bare bands' conductivity masses, averaged over each edge's carriers at 300 K", "program": "The DFT code and BoltzTraP2 26.3.1"}, "notes": ["A carrier's mass is the harmonic mean over directions.", "The distance to the next band is the least at one k-point, among the states within 0.1 eV of the edge.", "A density-of-states mass is that of one band with both spins which would hold as many carriers.", "Spin–orbit coupling on its heavy atoms can change the masses markedly.", "The moments are held in their order, which a real crystal may have lost at 300 K. Another order, even of nearly the same energy, can halve or double a heavy mass.", "These masses can depend strongly on the U, and with the same U two codes differed by a quarter in one of our tests. Real carriers in such a crystal may hop as small polarons, which are left out.", "Coordinates of k are in the reciprocal axes of the conventional cell.", "The remaining notes are on the crystal's structure and ground state.", "In our tests on oxides, the gap in r²SCAN with a U missed measured ones by 0.5 eV on average, and was about as often too wide as too narrow.", "r²SCAN+U can choose the wrong magnetic order, or give one to a crystal that really has none."], "caution": "Some of these results are doubtful; see the notes after them.", "structure": {"cell": {"a": 5.555, "c": 13.759}, "sites": [["Bi", "3a", 0, 0, 0], ["Bi", "3a", 0, 0, 0.4966], ["Fe", "3a", 0, 0, 0.223], ["Cr", "3a", 0, 0, 0.7167], ["O", "9b", 0.1052, 0.3488, 0.787], ["O", "9b", 0.1108, 0.7569, 0.2891]], "relaxed_in": "r²SCAN+U (U = 2.5 eV on Fe and 1 eV on Cr)", "starting_structure": "a calculated one from the Materials Project"}, "values": {"electron_mass_mₑ": 8.7, "electron_masses_by_direction_mₑ": {"in the ab plane": 11, "along c": 6.2}, "electron_density_of_states_mass_mₑ": 9.4, "effective_density_of_conduction_states_at_300_K_per_cm3": 7.2e+20, "conduction_bottom_at": "zone-boundary point k = (0.5, 0, 0.5)", "distance_to_the_next_conduction_band_of_its_spin_eV": 0.0, "distance_to_the_conduction_bottom_of_the_other_spin_eV": 0.89, "hole_mass_mₑ": 2.1, "hole_masses_by_direction_mₑ": {"in the ab plane": 1.9, "along c": 2.7}, "hole_density_of_states_mass_mₑ": 2.5, "effective_density_of_valence_states_at_300_K_per_cm3": 9.9e+19, "valence_top_at": "zone-boundary point k = (0, 0, 1.5)", "distance_to_the_next_valence_band_of_its_spin_eV": 0.19, "distance_to_the_valence_top_of_the_other_spin_eV": 0.67}, "ground_state": {"method": "r²SCAN+U", "program": "dft", "energy_above_hull_meV_per_atom": 20, "magnetic_order": "ferrimagnetic"}, "notes_on_the_results": {"notes": ["HSE06 puts the conduction bottom at zone-boundary point k = (0, 0, 1.5), so the electrons' masses may differ from these."], "on_the_method": {"known_error": "We have no test on magnets or on bands as narrow as its electrons', whose masses depend strongly on the functional and the U, and whose real carriers often hop as small polarons."}}, "run_times": {"this_property": ["r²SCAN+U single point with band energies, 5 runs (10 atoms, 7×7×7 k-mesh, spin-polarised): from 16 s (bands at 74 k-points) to 36 s (bands at 320 k-points) on 16 vCPUs (AMD EPYC), summing to 2.5 min.", "BoltzTraP2, band interpolation and Boltzmann transport (10 atoms, 8 bands, 577 irreducible k-points): 11 s on 4 vCPUs (AMD EPYC).", "Together these used 40 vCPU-minutes."]}}